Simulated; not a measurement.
{"formula": "Sc2Zr3Ge4", "space_group": "P2_1/c", "property": "plasma frequency and Fermi velocity", "method": {"name": "r²SCAN", "program": "The DFT code and BoltzTraP2 26.3.1", "known_error": "In our tests on 28 metals, its plasma frequencies missed the measured ones by 13% in the median and were mostly too high, most of all in the magnets Fe and FeSn, at 1.7 and 2.6 times the measured."}, "notes": ["BoltzTraP2 interpolated the bands from 472 irreducible k-points. The sums over the Fermi surface are at 300 K, without spin–orbit coupling. The plasma frequency is Drude's, unscreened. All electrons are taken to have one mean free path λ, which isn't calculated. Correlations that make electrons heavier are left out."], "values": {"plasma_frequency_eV": 2.09, "rms_fermi_velocity_1e5_m_per_s": 2.38, "resistivity_times_mean_free_path_1e-16_ohm_m2": 28.6, "lowest_plasma_frequency_eV": 1.82, "highest_plasma_frequency_eV": 2.35, "resistivity_times_mean_free_path_along_best_axis_1e-16_ohm_m2": 23.1, "resistivity_times_mean_free_path_along_worst_axis_1e-16_ohm_m2": 34.2}, "structure": {"cell": {"a": 7.313, "b": 7.325, "c": 7.036, "beta": 109.8}, "sites": [["Sc", "4e", 0.3123, 0.1756, 0.4374], ["Zr", "2a", 0, 0, 0], ["Zr", "4e", 0.2498, 0.6782, 0.2544], ["Ge", "4e", 0.0221, 0.1346, 0.6369], ["Ge", "4e", 0.4187, 0.5277, 0.6552]], "relaxed_in": "r²SCAN", "starting_structure": "a calculated one from the Alexandria database"}, "ground_state": {"method": "r²SCAN", "program": "dft", "energy_above_hull_meV_per_atom": 24, "magnetic_order": "none"}, "notes_on_the_results": {"notes": ["The plasma frequency is 2.35 eV along b, 2.07 at 11° from c and 1.82 at 11° from the normal to the bc plane, with a root mean square of 2.09. On their own k-mesh, these sums have 0.58 states per eV and atom at the Fermi level.", "The resistivity times λ is 23.1 × 10⁻¹⁶ Ω m² along b, 31.1 at 10° from c and 34.2 at 10° from the normal to the bc plane, with a harmonic mean of 28.6."]}, "run_times": {"this_property": ["r²SCAN single point with band energies, 5 runs (18 atoms, 150 k-points): from 28 s (bands at 75 k-points) to 84 s (bands at 472 k-points) on 16 vCPUs (Intel Xeon), summing to 5.1 min.", "BoltzTraP2, band interpolation and Boltzmann transport, 3 runs (18 atoms, 9 bands): from 2 s (175 irreducible k-points) to 5 s (472 irreducible k-points) on 4 vCPUs (Intel Xeon), summing to 10 s.", "Together these used 83 vCPU-minutes."]}}